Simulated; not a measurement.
{"formula": "Mg2CoWO6", "space_group": "P2_1/c", "property": "band gap and magnetic moments under pressure", "method": {"name": "r²SCAN+U (U = 2.3 eV on Co and 3 eV on W), from cells of slightly less and more volume with the shape and atoms relaxed, at 0 K", "program": "dft", "known_error": "In our tests of r²SCAN on nine mostly stiff crystals without moments, the gap's dE/d ln V was on average 1.0 eV from the measured one and its dE/dP 7 meV per GPa, though a soft crystal's error per GPa can be many times that, and those tests say nothing of a magnet's slopes."}, "notes": ["The slopes leave out spin–orbit coupling, which can change them.", "The remaining notes are on the crystal's structure and ground state.", "In our tests on oxides, the gap in r²SCAN with a U missed measured ones by 0.5 eV on average, and was about as often too wide as too narrow.", "r²SCAN+U can choose the wrong magnetic order, or give one to a crystal that really has none."], "values": {"gap_slope_with_pressure_meV_per_GPa": -20.2, "gap_slope_with_log_volume_eV": 3.07, "least_direct_gap_slope_with_log_volume_eV": 3.28, "log_moment_slope_with_log_volume": 0.03, "hydrostatic_bulk_modulus_GPa": 152}, "structure": {"cell": {"a": 5.107, "b": 5.279, "c": 9.187, "beta": 123.55}, "sites": [["Mg", "4e", 0.2243, 0.0502, 0.7308], ["Co", "2a", 0, 0, 0], ["W", "2d", 0.5, 0, 0.5], ["O", "4e", 0.1348, 0.1763, 0.4504], ["O", "4e", 0.2438, 0.701, 0.409], ["O", "4e", 0.401, 0.0856, 0.2695]], "relaxed_in": "r²SCAN+U (U = 2.3 eV on Co and 3 eV on W)", "starting_structure": "a calculated one from the Materials Project"}, "ground_state": {"method": "r²SCAN+U", "program": "dft", "energy_above_hull_meV_per_atom": 72, "band_gap_eV": 2.89, "band_gap_with_spin_orbit_eV": 2.81, "magnetic_order": "antiferromagnetic"}, "notes_on_the_results": {"notes": ["With 2% less and more volume (steps of 0.02 in ln V), and the shape and atoms relaxed, in the same magnetic order, the pressure changes by +3.20 and −2.88 GPa, which is a bulk modulus of 152 GPa. Each 1% of volume changes a by 0.32%, b by 0.15% and c by 0.48%, and the angles too.", "The r²SCAN+U gap changes by −62 meV when squeezed and by +61 meV when stretched, so dE/d ln V is 3.07 eV and dE/dP is −20.2 meV per GPa.", "The least direct gap changes by −70 meV when squeezed and by +61 meV when stretched, so its dE/d ln V is 3.28 eV and its dE/dP is −21.6 meV per GPa.", "The integral of the spin density's size, which is 0.30 μB per atom, changes by −0.07% when squeezed and by +0.06% when stretched, so d ln m/d ln V is 0.03.", "The remaining notes are on the crystal's structure and ground state.", "Another structure of this formula, one from the Materials Project in space group R3, lies 41 meV per atom below the crystal."]}, "run_times": {"this_property": ["r²SCAN+U relaxation in a fixed cell, 9 runs (40 atoms, 96 k-points, spin-polarised): from 91 s (2 steps) to 4.6 min (5 steps) on 16 vCPUs (Intel Xeon), summing to 29 min.", "r²SCAN+U single point with band energies, 3 runs (40 atoms, 96 k-points, spin-polarised): from 58 s to 2.1 min (both of those: bands at 36 k-points) on 16 vCPUs, summing to 4.9 min.", "Together these used 9.1 vCPU-hours."]}}